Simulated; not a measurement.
{"series": "Core levels after adsorption of HfCp(NMe2)3 on β-Si₃N₄(0001)", "what_changes": "how the surface is ended", "about": "These values are gathered from the members' own records, and the series may have further members that aren't given here. A pair of members is compared in the methods that have both. The methods disagree on it if two put it in opposite orders, each by more than any stated margin, and it's otherwise too close to tell if one is within that margin. Signs are counted likewise. A percentage is null where the mean size is within the margin. Agreement between methods doesn't show that they're right.", "quantities": [{"quantity": "Hf 4f7/2 binding energy from the clean face's vacuum level, in eV", "methods_and_checks": ["Plane-wave PAW DFT in VASP 6.6.1, as the difference of total energies with and without a core hole, corrected on a surface for the hole's periodic images. Each functional takes the same structure, which r²SCAN+rVV10 in our DFT code relaxed, mostly from a learned potential's proposal. Each element's binding energies are tied to one measured line, so the functionals' agreement on their size shows little, and it's their changes between members that test them. The runs have a frozen core, and on our test molecules r²SCAN's 2p shifts of Al, Si, P and S were on average 6 to 7% larger than all-electron PySCF's, by up to 0.6 eV, and some metals' were off by as large a share or more. A small shift whose initial- and final-state parts nearly cancel can be off by a larger one. A member with unlike atoms of an element gives the sort that its note names. Unless the quantity names an element, that atom can be of another element from one member to the next, as the one that binds comes first. Outside metals each face has its own zero, its vacuum level, so a change of binding energy between faces includes that of their potentials, and spectra wouldn't show it as it stands. Members can differ in their site and coverage, and their own records have the known errors."], "members": [{"member": "bare β-Si₃N₄(0001)", "note": "4f7/2 of Hf in HfCp(NMe2)3, bonded to 3 N and C, and to 3 N of the surface; its own record has a doubt; its sort is unchecked against measurements. Its energy was slow to settle, probably as electrons drifted into a level that the hole pulls down, so every functional's value may include some or all of that transfer.", "r²SCAN": 22.22, "HSE06": 22.24, "PBEsol": 21.89}, {"member": "β-Si₃N₄(0001) with 6.0 NH₂ and 6.0 NH per nm²", "note": "4f7/2 of Hf in HfCp(NMe2)3 (which has no bond to the surface), bonded to 3 N and 5 C; its sort is unchecked against measurements", "r²SCAN": 19.94, "HSE06": 19.91, "PBEsol": 19.63}], "agreement": {"margin": 0.1, "all methods": {"on_each_member's_sign": {"agree": 2, "disagree": 0}, "on_each_pair's_order": {"agree": 1, "disagree": 0}}, "HSE06 against r²SCAN": {"on_each_member's_sign": {"agree": 2, "disagree": 0}, "on_each_pair's_order": {"agree": 1, "disagree": 0}, "mean_difference": -0.005, "mean_absolute_difference_as_percent_of_the_mean_size": 0.1, "mean_absolute_difference_in_changes_between_members_as_percent_of_their_mean_size": 2.2}, "PBEsol against r²SCAN": {"on_each_member's_sign": {"agree": 2, "disagree": 0}, "on_each_pair's_order": {"agree": 1, "disagree": 0}, "mean_difference": -0.32, "mean_absolute_difference_as_percent_of_the_mean_size": 1.5, "mean_absolute_difference_in_changes_between_members_as_percent_of_their_mean_size": 0.9}}}, {"quantity": "shift from free HfCp(NMe2)3's Hf bonded to 3 N and 5 C, in eV", "methods_and_checks": ["Plane-wave PAW DFT in VASP 6.6.1, as the difference of total energies with and without a core hole, corrected on a surface for the hole's periodic images. Each functional takes the same structure, which r²SCAN+rVV10 in our DFT code relaxed, mostly from a learned potential's proposal. Each element's binding energies are tied to one measured line, so the functionals' agreement on their size shows little, and it's their changes between members that test them. The runs have a frozen core, and on our test molecules r²SCAN's 2p shifts of Al, Si, P and S were on average 6 to 7% larger than all-electron PySCF's, by up to 0.6 eV, and some metals' were off by as large a share or more. A small shift whose initial- and final-state parts nearly cancel can be off by a larger one. A member with unlike atoms of an element gives the sort that its note names. Unless the quantity names an element, that atom can be of another element from one member to the next, as the one that binds comes first. Outside metals each face has its own zero, its vacuum level, so a change of binding energy between faces includes that of their potentials, and spectra wouldn't show it as it stands. Members can differ in their site and coverage, and their own records have the known errors."], "members": [{"member": "bare β-Si₃N₄(0001)", "note": "4f7/2 of Hf in HfCp(NMe2)3, bonded to 3 N and C, and to 3 N of the surface; counted from free HfCp(NMe2)3's Hf bonded to 3 N and 5 C; its own record has a doubt; its sort is unchecked against measurements. Its energy was slow to settle, probably as electrons drifted into a level that the hole pulls down, so every functional's value may include some or all of that transfer.", "r²SCAN": 1.78, "HSE06": 1.85, "PBEsol": 1.72}, {"member": "β-Si₃N₄(0001) with 6.0 NH₂ and 6.0 NH per nm²", "note": "4f7/2 of Hf in HfCp(NMe2)3 (which has no bond to the surface), bonded to 3 N and 5 C; counted from free HfCp(NMe2)3's Hf bonded to 3 N and 5 C; its sort is unchecked against measurements", "r²SCAN": -0.5, "HSE06": -0.48, "PBEsol": -0.54}], "agreement": {"margin": 0.1, "all methods": {"on_each_member's_sign": {"agree": 2, "disagree": 0}, "on_each_pair's_order": {"agree": 1, "disagree": 0}}, "HSE06 against r²SCAN": {"on_each_member's_sign": {"agree": 2, "disagree": 0}, "on_each_pair's_order": {"agree": 1, "disagree": 0}, "mean_difference": 0.045, "mean_absolute_difference_as_percent_of_the_mean_size": 3.9, "mean_absolute_difference_in_changes_between_members_as_percent_of_their_mean_size": 2.2}, "PBEsol against r²SCAN": {"on_each_member's_sign": {"agree": 2, "disagree": 0}, "on_each_pair's_order": {"agree": 1, "disagree": 0}, "mean_difference": -0.05, "mean_absolute_difference_as_percent_of_the_mean_size": 4.4, "mean_absolute_difference_in_changes_between_members_as_percent_of_their_mean_size": 0.9}}}, {"quantity": "N 1s binding energy from the clean face's vacuum level, in eV", "methods_and_checks": ["Plane-wave PAW DFT in VASP 6.6.1, as the difference of total energies with and without a core hole, corrected on a surface for the hole's periodic images. Each functional takes the same structure, which r²SCAN+rVV10 in our DFT code relaxed, mostly from a learned potential's proposal. Each element's binding energies are tied to one measured line, so the functionals' agreement on their size shows little, and it's their changes between members that test them. The runs have a frozen core, and on our test molecules r²SCAN's 2p shifts of Al, Si, P and S were on average 6 to 7% larger than all-electron PySCF's, by up to 0.6 eV, and some metals' were off by as large a share or more. A small shift whose initial- and final-state parts nearly cancel can be off by a larger one. A member with unlike atoms of an element gives the sort that its note names. Unless the quantity names an element, that atom can be of another element from one member to the next, as the one that binds comes first. Outside metals each face has its own zero, its vacuum level, so a change of binding energy between faces includes that of their potentials, and spectra wouldn't show it as it stands. Members can differ in their site and coverage, and their own records have the known errors."], "members": [{"member": "bare β-Si₃N₄(0001)", "note": "1s of N in HfCp(NMe2)3, bonded to 2 C and Hf, and to Si of the surface; its own record has a doubt; its sort is unchecked against measurements", "r²SCAN": 404.66, "HSE06": 404.73, "PBEsol": 404.8}, {"member": "β-Si₃N₄(0001) with 6.0 NH₂ and 6.0 NH per nm²", "note": "1s of N in HfCp(NMe2)3 (which has no bond to the surface), bonded to 2 C and Hf; its sort is unchecked against measurements", "r²SCAN": 402.31, "HSE06": 402.34, "PBEsol": 402.47}], "agreement": {"margin": 0.1, "all methods": {"on_each_member's_sign": {"agree": 2, "disagree": 0}, "on_each_pair's_order": {"agree": 1, "disagree": 0}}, "HSE06 against r²SCAN": {"on_each_member's_sign": {"agree": 2, "disagree": 0}, "on_each_pair's_order": {"agree": 1, "disagree": 0}, "mean_difference": 0.05, "mean_absolute_difference_as_percent_of_the_mean_size": 0.0, "mean_absolute_difference_in_changes_between_members_as_percent_of_their_mean_size": 1.7}, "PBEsol against r²SCAN": {"on_each_member's_sign": {"agree": 2, "disagree": 0}, "on_each_pair's_order": {"agree": 1, "disagree": 0}, "mean_difference": 0.15, "mean_absolute_difference_as_percent_of_the_mean_size": 0.0, "mean_absolute_difference_in_changes_between_members_as_percent_of_their_mean_size": 0.9}}}, {"quantity": "shift from free HfCp(NMe2)3's N bonded to 2 C and Hf, in eV", "methods_and_checks": ["Plane-wave PAW DFT in VASP 6.6.1, as the difference of total energies with and without a core hole, corrected on a surface for the hole's periodic images. Each functional takes the same structure, which r²SCAN+rVV10 in our DFT code relaxed, mostly from a learned potential's proposal. Each element's binding energies are tied to one measured line, so the functionals' agreement on their size shows little, and it's their changes between members that test them. The runs have a frozen core, and on our test molecules r²SCAN's 2p shifts of Al, Si, P and S were on average 6 to 7% larger than all-electron PySCF's, by up to 0.6 eV, and some metals' were off by as large a share or more. A small shift whose initial- and final-state parts nearly cancel can be off by a larger one. A member with unlike atoms of an element gives the sort that its note names. Unless the quantity names an element, that atom can be of another element from one member to the next, as the one that binds comes first. Outside metals each face has its own zero, its vacuum level, so a change of binding energy between faces includes that of their potentials, and spectra wouldn't show it as it stands. Members can differ in their site and coverage, and their own records have the known errors."], "members": [{"member": "bare β-Si₃N₄(0001)", "note": "1s of N in HfCp(NMe2)3, bonded to 2 C and Hf, and to Si of the surface; counted from free HfCp(NMe2)3's N bonded to 2 C and Hf (the mean of 3 such atoms, at 402.88 eV in r²SCAN, which lie from 402.71 to 402.98); its own record has a doubt; its sort is unchecked against measurements", "r²SCAN": 1.78, "HSE06": 1.85, "PBEsol": 1.72}, {"member": "β-Si₃N₄(0001) with 6.0 NH₂ and 6.0 NH per nm²", "note": "1s of N in HfCp(NMe2)3 (which has no bond to the surface), bonded to 2 C and Hf; counted from free HfCp(NMe2)3's N bonded to 2 C and Hf (the mean of 3 such atoms, at 402.88 eV in r²SCAN, which lie from 402.71 to 402.98); its sort is unchecked against measurements", "r²SCAN": -0.57, "HSE06": -0.53, "PBEsol": -0.61}], "agreement": {"margin": 0.1, "all methods": {"on_each_member's_sign": {"agree": 2, "disagree": 0}, "on_each_pair's_order": {"agree": 1, "disagree": 0}}, "HSE06 against r²SCAN": {"on_each_member's_sign": {"agree": 2, "disagree": 0}, "on_each_pair's_order": {"agree": 1, "disagree": 0}, "mean_difference": 0.055, "mean_absolute_difference_as_percent_of_the_mean_size": 4.7, "mean_absolute_difference_in_changes_between_members_as_percent_of_their_mean_size": 1.3}, "PBEsol against r²SCAN": {"on_each_member's_sign": {"agree": 2, "disagree": 0}, "on_each_pair's_order": {"agree": 1, "disagree": 0}, "mean_difference": -0.05, "mean_absolute_difference_as_percent_of_the_mean_size": 4.3, "mean_absolute_difference_in_changes_between_members_as_percent_of_their_mean_size": 0.9}}}, {"quantity": "C 1s binding energy from the clean face's vacuum level, in eV", "methods_and_checks": ["Plane-wave PAW DFT in VASP 6.6.1, as the difference of total energies with and without a core hole, corrected on a surface for the hole's periodic images. Each functional takes the same structure, which r²SCAN+rVV10 in our DFT code relaxed, mostly from a learned potential's proposal. Each element's binding energies are tied to one measured line, so the functionals' agreement on their size shows little, and it's their changes between members that test them. The runs have a frozen core, and on our test molecules r²SCAN's 2p shifts of Al, Si, P and S were on average 6 to 7% larger than all-electron PySCF's, by up to 0.6 eV, and some metals' were off by as large a share or more. A small shift whose initial- and final-state parts nearly cancel can be off by a larger one. A member with unlike atoms of an element gives the sort that its note names. Unless the quantity names an element, that atom can be of another element from one member to the next, as the one that binds comes first. Outside metals each face has its own zero, its vacuum level, so a change of binding energy between faces includes that of their potentials, and spectra wouldn't show it as it stands. Members can differ in their site and coverage, and their own records have the known errors."], "members": [{"member": "bare β-Si₃N₄(0001)", "note": "1s of C in HfCp(NMe2)3, bonded to 3 H and N; the mean of 4 at 290.67 and 2 at 291.16 in r²SCAN; its own record has a doubt; its sort is unchecked against measurements", "r²SCAN": 290.83, "HSE06": 290.86, "PBEsol": 290.79}, {"member": "β-Si₃N₄(0001) with 6.0 NH₂ and 6.0 NH per nm²", "note": "1s of C in HfCp(NMe2)3 (which has no bond to the surface), bonded to 3 H and N; its sort is unchecked against measurements", "r²SCAN": 289.82, "HSE06": 289.84, "PBEsol": 289.75}], "agreement": {"margin": 0.1, "all methods": {"on_each_member's_sign": {"agree": 2, "disagree": 0}, "on_each_pair's_order": {"agree": 1, "disagree": 0}}, "HSE06 against r²SCAN": {"on_each_member's_sign": {"agree": 2, "disagree": 0}, "on_each_pair's_order": {"agree": 1, "disagree": 0}, "mean_difference": 0.025, "mean_absolute_difference_as_percent_of_the_mean_size": 0.0, "mean_absolute_difference_in_changes_between_members_as_percent_of_their_mean_size": 1.0}, "PBEsol against r²SCAN": {"on_each_member's_sign": {"agree": 2, "disagree": 0}, "on_each_pair's_order": {"agree": 1, "disagree": 0}, "mean_difference": -0.055, "mean_absolute_difference_as_percent_of_the_mean_size": 0.0, "mean_absolute_difference_in_changes_between_members_as_percent_of_their_mean_size": 3.0}}}, {"quantity": "shift from free HfCp(NMe2)3's C bonded to 3 H and N, in eV", "methods_and_checks": ["Plane-wave PAW DFT in VASP 6.6.1, as the difference of total energies with and without a core hole, corrected on a surface for the hole's periodic images. Each functional takes the same structure, which r²SCAN+rVV10 in our DFT code relaxed, mostly from a learned potential's proposal. Each element's binding energies are tied to one measured line, so the functionals' agreement on their size shows little, and it's their changes between members that test them. The runs have a frozen core, and on our test molecules r²SCAN's 2p shifts of Al, Si, P and S were on average 6 to 7% larger than all-electron PySCF's, by up to 0.6 eV, and some metals' were off by as large a share or more. A small shift whose initial- and final-state parts nearly cancel can be off by a larger one. A member with unlike atoms of an element gives the sort that its note names. Unless the quantity names an element, that atom can be of another element from one member to the next, as the one that binds comes first. Outside metals each face has its own zero, its vacuum level, so a change of binding energy between faces includes that of their potentials, and spectra wouldn't show it as it stands. Members can differ in their site and coverage, and their own records have the known errors."], "members": [{"member": "bare β-Si₃N₄(0001)", "note": "1s of C in HfCp(NMe2)3, bonded to 3 H and N; the mean of 4 at -0.09 and 2 at 0.41 in r²SCAN; counted from free HfCp(NMe2)3's C bonded to 3 H and N; its own record has a doubt; its sort is unchecked against measurements", "r²SCAN": 0.08, "HSE06": 0.09, "PBEsol": 0.06}, {"member": "β-Si₃N₄(0001) with 6.0 NH₂ and 6.0 NH per nm²", "note": "1s of C in HfCp(NMe2)3 (which has no bond to the surface), bonded to 3 H and N; counted from free HfCp(NMe2)3's C bonded to 3 H and N; its sort is unchecked against measurements", "r²SCAN": -0.93, "HSE06": -0.92, "PBEsol": -0.98}], "agreement": {"margin": 0.1, "all methods": {"on_each_member's_sign": {"agree": 1, "disagree": 0, "too_close_to_tell": 1}, "on_each_pair's_order": {"agree": 1, "disagree": 0}}, "HSE06 against r²SCAN": {"on_each_member's_sign": {"agree": 1, "disagree": 0, "too_close_to_tell": 1}, "on_each_pair's_order": {"agree": 1, "disagree": 0}, "mean_difference": 0.01, "mean_absolute_difference_as_percent_of_the_mean_size": 2.0, "mean_absolute_difference_in_changes_between_members_as_percent_of_their_mean_size": 0.0}, "PBEsol against r²SCAN": {"on_each_member's_sign": {"agree": 1, "disagree": 0, "too_close_to_tell": 1}, "on_each_pair's_order": {"agree": 1, "disagree": 0}, "mean_difference": -0.035, "mean_absolute_difference_as_percent_of_the_mean_size": 6.9, "mean_absolute_difference_in_changes_between_members_as_percent_of_their_mean_size": 3.0}}}, {"quantity": "shift from free HfCp(NMe2)3's C bonded to H, 2 C and Hf, in eV", "methods_and_checks": ["Plane-wave PAW DFT in VASP 6.6.1, as the difference of total energies with and without a core hole, corrected on a surface for the hole's periodic images. Each functional takes the same structure, which r²SCAN+rVV10 in our DFT code relaxed, mostly from a learned potential's proposal. Each element's binding energies are tied to one measured line, so the functionals' agreement on their size shows little, and it's their changes between members that test them. The runs have a frozen core, and on our test molecules r²SCAN's 2p shifts of Al, Si, P and S were on average 6 to 7% larger than all-electron PySCF's, by up to 0.6 eV, and some metals' were off by as large a share or more. A small shift whose initial- and final-state parts nearly cancel can be off by a larger one. A member with unlike atoms of an element gives the sort that its note names. Unless the quantity names an element, that atom can be of another element from one member to the next, as the one that binds comes first. Outside metals each face has its own zero, its vacuum level, so a change of binding energy between faces includes that of their potentials, and spectra wouldn't show it as it stands. Members can differ in their site and coverage, and their own records have the known errors."], "members": [{"member": "bare β-Si₃N₄(0001)", "note": "1s of C in HfCp(NMe2)3, bonded to H, 2 C and Hf; counted from free HfCp(NMe2)3's C bonded to H, 2 C and Hf; its own record has a doubt; its sort is unchecked against measurements", "r²SCAN": -0.74, "HSE06": -0.8, "PBEsol": -0.64}, {"member": "β-Si₃N₄(0001) with 6.0 NH₂ and 6.0 NH per nm²", "note": "1s of C in HfCp(NMe2)3 (which has no bond to the surface), bonded to H, 2 C and Hf; counted from free HfCp(NMe2)3's C bonded to H, 2 C and Hf; its sort is unchecked against measurements", "r²SCAN": -0.55, "HSE06": -0.53, "PBEsol": -0.59}], "agreement": {"margin": 0.1, "all methods": {"on_each_member's_sign": {"agree": 2, "disagree": 0}, "on_each_pair's_order": {"agree": 0, "disagree": 0, "too_close_to_tell": 1}}, "HSE06 against r²SCAN": {"on_each_member's_sign": {"agree": 2, "disagree": 0}, "on_each_pair's_order": {"agree": 1, "disagree": 0}, "mean_difference": -0.02, "mean_absolute_difference_as_percent_of_the_mean_size": 6.2, "mean_absolute_difference_in_changes_between_members_as_percent_of_their_mean_size": 42.1}, "PBEsol against r²SCAN": {"on_each_member's_sign": {"agree": 2, "disagree": 0}, "on_each_pair's_order": {"agree": 0, "disagree": 0, "too_close_to_tell": 1}, "mean_difference": 0.03, "mean_absolute_difference_as_percent_of_the_mean_size": 10.9, "mean_absolute_difference_in_changes_between_members_as_percent_of_their_mean_size": 73.7}}}]}